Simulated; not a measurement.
{"formula": "Sc(H2PO4)3", "space_group": "R3c", "property": "Seebeck coefficient against doping and temperature", "of": {"carriers": "electrons"}, "method": {"name": "Boltzmann equation at a constant relaxation time, on HSE06's bands with spin–orbit coupling, as our own script fitted them to its levels and r²SCAN's", "program": "The DFT code and BoltzTraP2 26.3.1", "known_error": "In our only tests with gaps over 1 eV in r²SCAN, on three oxides and TiCoSb, whose gaps reach 2.2 eV, it fell short of all 14 measured coefficients, typically by a third."}, "notes": ["BoltzTraP2 interpolated the bands from 52 k-points that symmetry leaves distinct, and misses further points near the edges by about 4 meV.", "Each mass is that of one parabolic band with as many electrons and the same conductivity or Seebeck coefficient.", "The values without an axis are for grains of all orientations side by side.", "While one sign of carrier conducts, the coefficient depends on how the relaxation time changes with energy, and not on its length. The second set of values has scattering in proportion to the density of states, which in doped crystals missed measurements by more, nearly always falling short, and sometimes had the wrong sign.", "Doping only moves the Fermi level in the static crystal's bands, which is crude at 10²¹ per cm³. Phonon drag and polarons are left out, and whether the crystal can be so doped or so heated isn't calculated.", "The remaining notes are on the crystal's structure and ground state.", "The gap in r²SCAN is typically 20 to 30% too narrow, by our tests."], "caution": "Some of these results are doubtful; see the notes after them.", "values": {"seebeck_coefficient_microvolt_per_K": null}, "structure": {"cell": {"a": 8.3, "c": 26.02}, "sites": [["Sc", "6a", 0, 0, -0.0006], ["H", "18b", -0.0162, 0.4967, 0.019], ["H", "18b", 0.0526, 0.2615, 0.7622], ["P", "18b", 0.0105, 0.3314, 0.5836], ["O", "18b", 0.0327, 0.5022, 0.9498], ["O", "18b", 0.0541, 0.2285, 0.544], ["O", "18b", 0.1604, 0.4371, 0.622], ["O", "18b", 0.1798, 0.3813, 0.8889]], "relaxed_in": "r²SCAN", "starting_structure": "a calculated one from the Materials Project"}, "ground_state": {"method": "r²SCAN", "program": "dft", "energy_above_hull_meV_per_atom": 0, "magnetic_order": "none"}, "notes_on_the_results": {"notes": ["The fit to HSE06's levels misses by more than our check allows. So the figures are only a guide, and aren't counted as this crystal's values.", "The bands are r²SCAN's, corrected by a fit to HSE06's own levels at 54 k-points. Near the edges the fit misses a point that is left out of it by about 95 meV, on average.", "The bands have a gap of 7.32 eV, against a gap of 6.15 eV in r²SCAN with spin–orbit coupling.", "Within 0.3 eV of their bottom, the conduction bands have minima at a point near k = (0, 0, 0.15) (one valley) and at a point near k = (0, 0.13, 0.42) (6 valleys, 0.17 eV higher). Here k is in the reciprocal axes of the conventional cell. Near the conduction band's bottom the fit misses one of HSE06's own levels by 214 meV, so a valley there may be only the fit's, and the electrons' masses and coefficients may be well off. Valleys with a barrier of under 15 meV between them count as one.", "The highest power factor is sought among the dopings of 10¹⁷ to 10²¹ per cm³ that give the coefficient the carriers' own sign, and leave the Fermi level within 0.5 eV of the gap. At 300 K its coefficient is under 100 μV/K in size, so the carriers' own conduction of heat would leave a poor thermoelectric."]}, "run_times": {"this_property": ["r²SCAN+SOC single point with band energies, 5 runs (44 atoms, 25 k-points): from 27 s (bands at 16 k-points) to 2.0 min (bands at 40 k-points) on 16 vCPUs, summing to 4.5 min.", "Gaussian-process model of a hybrid's correction to the bands, 5 runs: 2 to 3 s each on 4 vCPUs (AMD EPYC), summing to 11 s.", "HSE06+SOC single point with band energies, 7 runs (44 atoms, 2×2×2 k-mesh, light settings): from 5.3 min to 8.2 min (both of those: bands at 6 k-points) on 32 vCPUs (Intel Xeon), summing to 47 min.", "BoltzTraP2, band interpolation and Boltzmann transport (44 atoms, 48 bands, 52 irreducible k-points): 18 s on 4 vCPUs (AMD EPYC).", "BoltzTraP2, band interpolation and search for valleys (44 atoms, 48 bands, 52 irreducible k-points): 9 s on 4 vCPUs (AMD EPYC).", "Together these used 27 vCPU-hours."]}}